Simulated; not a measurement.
{"formula": "Fe5B6", "space_group": "Cmmm", "property": "relaxed structure and formation energy", "method": {"name": "r²SCAN", "program": "dft", "known_error": "On magnetic metals in our tests, it missed measured formation enthalpies by 0.08 eV per atom and volumes by 2% on average. Its competing phases and elements may have used one too. Put on one zero, their energies agreed within 0.13 meV per atom in nine of ten, but about one magnetic run in fifty ended in another state."}, "notes": ["A learned potential took the relaxation's first steps, and DFT finished it. No distortion of lower symmetry was looked for, except any that an order of spins or orbitals brings, so the crystal may be unstable against one.", "The hull is built from a list of measured and predicted phases of these elements, in the same method. Most of those were relaxed by a learned potential and then loosely by DFT, which in a few left the potential's cell as it was.", "In our tests the cohesive energies of 22 transition metals missed by 0.4 eV per atom on average, and a compound carries its elements' errors in proportion.", "The states at the Fermi level are averaged over about 0.1 eV.", "A label such as Fe1 counts that element's sites, in the structure's order.", "The formation energy is relative to ferromagnetic bcc Fe and α-rhombohedral B.", "Our list of phases has no other structure of this formula, so none was compared.", "r²SCAN puts the magnetic metals Cr, Fe and Co too low in energy beside many of their compounds, so one that has been made can seem unstable, most of all where that element is among its competing phases. In our tests, the formation energies of CoSb, Co₂P, Zr₂Co, HfCo₂, FeGe, FeSi and Cr₃Si lay about 0.1 to 0.2 eV per atom above measured ones, but those of Pt's alloys with Cr or Fe (CrPt₃, FePt, FePt₃ and Fe₃Pt) lay about as far below.", "r²SCAN can give a metal moments that are too large, or that the real one lacks, and can choose the wrong order."], "structure": {"cell": {"a": 2.931, "b": 20.336, "c": 2.904}, "sites": [["Fe", "2a", 0, 0, 0], ["Fe", "4i", 0, 0.3828, 0], ["Fe", "4j", 0, 0.1964, 0.5], ["B", "4i", 0, 0.275, 0], ["B", "4j", 0, 0.0898, 0.5], ["B", "4j", 0, 0.4579, 0.5]], "relaxed_in": "r²SCAN", "before_relaxation": {"source": "a calculated one from the Alexandria database", "space_group": "Cmmm", "cell": {"a": 2.956, "b": 20.24, "c": 2.886}, "sites": [["Fe", "2a", 0, 0, 0], ["Fe", "4i", 0, 0.3831, 0], ["Fe", "4j", 0, 0.1973, 0.5], ["B", "4i", 0, 0.2759, 0], ["B", "4j", 0, 0.0912, 0.5], ["B", "4j", 0, 0.4576, 0.5]]}}, "values": {"formation_energy_eV_per_atom": -0.187, "energy_above_hull_meV_per_atom": 54, "cohesive_energy_eV_per_atom": 5.68, "band_gap_eV": 0.0, "states_at_fermi_level_per_eV_per_atom": 0.47, "unenhanced_sommerfeld_coefficient_mJ_per_K2_per_mol_of_atoms": 1.11, "density_g_per_cm3": 6.6, "volume_Å3_per_atom": 7.87, "magnetic_order": "ferromagnetic", "kind_of_order_is_decided_in_this_method": true, "net_moment_μB_per_formula_unit": 9.09, "dimensions_of_bonding": 3, "is_polar": false, "nearest_neighbours_Å": {"B–B": 1.71, "Fe–B": 2.11}, "neighbours": {"Fe1": "12 B (8 at 2.23 and 4 at 2.33 Å) and 8 Fe (4 at 2.80, 2 at 2.90 and 2 at 2.93 Å)", "Fe2": "7 B (2 at 2.11, 4 at 2.14 and 1 at 2.19 Å) and 10 Fe at 2.62 to 2.93 Å", "Fe3": "7 B (4 at 2.14, 2 at 2.16 and 1 at 2.17 Å) and 10 Fe at 2.62 to 2.93 Å", "B1": "2 B at 1.78 Å (110° apart) and 7 Fe (4 at 2.14, 2 at 2.16 and 1 at 2.19 Å)", "B2": "2 B at 1.76 Å (113° apart) and 7 Fe (4 at 2.14, 1 at 2.17 and 2 at 2.33 Å)", "B3": "3 B (1 at 1.71 and 2 at 1.76 Å) and 6 Fe (2 at 2.11 and 4 at 2.23 Å)"}, "lowest_mixture_of_other_formulas": [{"formula": "FeB", "space_group": "Cmcm", "share_of_atoms": 0.909, "formation_energy_eV_per_atom": -0.265, "structure_is_from": "the Materials Project"}, {"formula": "B", "share_of_atoms": 0.091}], "energy_above_that_mixture_meV_per_atom": 54}, "notes_on_the_results": {"notes": ["The relaxed crystal is itself among the listed phases, one from Alexandria."]}, "run_times": {"relaxation_and_ground_state": ["The learned potential PET-OMat, first guess at the structure, which DFT may not use (11 atoms): 9 s on 4 vCPUs (AMD EPYC).", "r²SCAN single point, 33 runs: from 9 s (11 atoms, 504 k-points, spin-polarised, light settings) to 68 s (22 atoms, 400 k-points, spin-polarised, light settings) on 4 vCPUs, summing to 15 min.", "r²SCAN single point, 2 runs (spin-polarised, light settings): 18 s (11 atoms, 640 k-points) and 19 s (22 atoms, 242 k-points) on 16 vCPUs.", "r²SCAN single point (22 atoms, 504 k-points, spin-polarised): 3 s on one H100 GPU.", "r²SCAN relaxation, 5 runs (spin-polarised): from 25 s (11 atoms, 384 k-points, 7 steps) to 1.9 min (22 atoms, 224 k-points, 6 steps) on 4 vCPUs, summing to 4.3 min.", "r²SCAN single point with band energies (11 atoms, 1,008 k-points, bands at 410 k-points, spin-polarised): 27 s on 16 vCPUs (Intel Xeon).", "Together these used 93 vCPU-minutes and 3 s of an H100."]}}